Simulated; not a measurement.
{"formula": "K3Pd3As2", "space_group": "R-3m", "property": "orbital make-up of the electronic states", "method": {"name": "r²SCAN+rVV10, with Löwdin's projections of the states", "program": "our DFT code", "known_error": "In our tests on 61 crystals, our DFT code and VASP agreed within 0.05 eV on a centre and 1 point on a share nine times in ten, but another choice of orbitals often changes a share by 10 to 60% of itself, and typically moves a centre by 0.1 eV, or by 0.3 for an early metal's d and 0.7 for a metal's p."}, "notes": ["Our DFT code projects the states on free atoms' orbitals, made orthogonal by Löwdin's method, and our own script averages over energy, so counts and shares are approximate.", "A shell's centre is the mean energy of the middle 80% of its filled states, over all its element's atoms, and its marks are the means around their 10% and 90% points. Its count includes its share of the bonds, so a formally empty shell has one too.", "Energies are from the Fermi level, and states are counted down to −12 eV, or −17 for K 3p, As 4s and As 4p. A shell may have gaps between its marks, so its centre is a mean and needn't be a level. Weight in a distant band can pull a mark far out, and the centre too.", "Densities of states are of both spins, and are converged to about 5%, except beside narrow peaks and in dips. Those at the Fermi level are averaged over about 0.1 eV, so beside a steep edge they take in its tail.", "The empty d shell of K isn't projected on, though those of Ca, Sr and Ba are. So the other atoms' figures take in part of that weight, and can read up to about a fifth higher than they would beside one of those three.", "The rest of the states lies in shells that aren't named, such as most elements' outer s, or in no orbital, as between the atoms. Most metals' empty p shells aren't projected on, so their neighbours' counts and shares take in part of that weight."], "structure": {"cell": {"a": 5.702, "c": 20.55}, "sites": [["K", "3a", 0, 0, 0], ["K", "6c", 0, 0, 0.4153], ["Pd", "9d", 0.5, 0, 0.5], ["As", "6c", 0, 0, 0.2546]], "relaxed_in": "r²SCAN+rVV10", "starting_structure": "a calculated one from the Alexandria database"}, "values": {"filled_shells": {"K 3p": {"electrons_per_atom": 6.0, "centre_eV": -14.31, "lower_mark_eV": -14.8, "upper_mark_eV": -14.0}, "Pd 4d": {"electrons_per_atom": 9.3, "centre_eV": -2.46, "lower_mark_eV": -4.1, "upper_mark_eV": -1.1}, "As 4s": {"electrons_per_atom": 1.7, "centre_eV": -10.47, "lower_mark_eV": -11.1, "upper_mark_eV": -6.4}, "As 4p": {"electrons_per_atom": 4.0, "centre_eV": -2.16, "lower_mark_eV": -4.3, "upper_mark_eV": -0.4}}, "states_at_the_fermi_level_per_eV_per_atom": 0.39, "mean_states_per_eV_per_atom_in_ranges_from_the_fermi_level": {"−1.5 to 0 eV": 0.77, "−0.3 to 0 eV": 0.45, "0 to 0.3 eV": 0.44, "0 to 1.5 eV": 0.25}, "shares_at_the_fermi_level_percent": {"As 4p": 53, "Pd 4d": 35, "the rest": 12}, "states_at_the_fermi_level_per_eV_per_atom_of_its_element": {"Pd 4d": 0.36, "As 4s": 0.003, "As 4p": 0.83}}, "ground_state": {"method": "r²SCAN+rVV10", "program": "our DFT code", "energy_above_hull_meV_per_atom": 0, "magnetic_order": "none"}, "notes_on_the_results": {"notes": ["Within 1.5 eV of the Fermi level the density of states, per eV and atom and averaged over about 0.1 eV, is highest (1.26) at the lower end of that range. Within 1.5 eV of the Fermi level it is lowest (0.000) at the upper end of that range."]}, "run_times": {"this_property": ["Our DFT code, r²SCAN+rVV10 single point with density of states (8 atoms, 8×8×8 k-mesh, 14×14×14 k-mesh for the density of states): 25 s on 16 vCPUs (Intel Xeon)."]}}